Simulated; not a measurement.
{"formula": "RbBiSiTe4", "space_group": "P2_1/m", "property": "orbital make-up of the electronic states", "method": {"name": "r²SCAN+rVV10, with Löwdin's projections of the states", "program": "our DFT code", "known_error": "In our tests on 61 crystals, our DFT code and VASP agreed within 0.05 eV on a centre and 1 point on a share nine times in ten, but another choice of orbitals often changes a share by 10 to 60% of itself, and typically moves a centre by 0.1 eV, or by 0.3 for an early metal's d and 0.7 for a metal's p."}, "notes": ["Our DFT code projects the states on free atoms' orbitals, made orthogonal by Löwdin's method, and our own script averages over energy, so counts and shares are approximate.", "A shell's centre is the mean energy of the middle 80% of its filled states, over all its element's atoms, and its marks are the means around their 10% and 90% points. Its count includes its share of the bonds, so a formally empty shell has one too.", "Energies are from the valence-band top, and states are counted down to −17 eV. A shell may have gaps between its marks, so its centre is a mean and needn't be a level. Weight in a distant band can pull a mark far out, and the centre too.", "The shares of the highest filled and the lowest empty state are means over any states that are degenerate with them. Those within 0.3 eV can differ, since a flatter band nearby can outweigh that state.", "The rest of the states lies in shells that aren't named, such as most elements' outer s, or in no orbital, as between the atoms. Most metals' empty p shells aren't projected on, so their neighbours' counts and shares take in part of that weight.", "These states are calculated without spin–orbit coupling, which would split Bi 6p, Rb 4p and Te 5p, and could mix or swap the make-up of the band edges.", "The remaining notes are on the crystal's structure and ground state.", "The ground state's two gaps alone don't show whether spin–orbit coupling has inverted the bands.", "Without spin–orbit coupling, the gap in r²SCAN+rVV10 of a compound of Pb, Bi or Po can be far wider than the real one, as it is in PbTe and Bi₂Te₃.", "With spin–orbit coupling a gap in r²SCAN+rVV10 is usually too narrow, unless the bands are inverted, so it needn't be nearer the real one than the gap without."], "values": {"filled_shells": {"Rb 4p": {"electrons_per_atom": 6.0, "centre_eV": -11.44, "lower_mark_eV": -11.6, "upper_mark_eV": -11.2}, "Bi 6s": {"electrons_per_atom": 2.0, "centre_eV": -10.77, "lower_mark_eV": -12.8, "upper_mark_eV": -5.3}, "Bi 6p": {"electrons_per_atom": 2.5, "centre_eV": null, "lower_mark_eV": null, "upper_mark_eV": -1.7}, "Si 3p": {"electrons_per_atom": 2.5, "centre_eV": null, "lower_mark_eV": null, "upper_mark_eV": -2.3}, "Te 5s": {"electrons_per_atom": 1.8, "centre_eV": -10.61, "lower_mark_eV": -12.4, "upper_mark_eV": -6.2}, "Te 5p": {"electrons_per_atom": 4.5, "centre_eV": -2.06, "lower_mark_eV": -4.8, "upper_mark_eV": -0.5}}, "shares_within_0.3_eV_of_the_valence_band_top_percent": {"Te 5p": 96, "Bi 6p": 1, "Bi 6s": 1, "the rest": 2}, "shares_within_0.3_eV_of_the_conduction_band_bottom_percent": {"Te 5p": 40, "Bi 6p": 32, "Si 3p": 3, "Te 5s": 3, "the rest": 22}, "shares_of_the_highest_filled_state_percent": {"Te 5p": 97, "Bi 6p": 2, "the rest": 1}, "shares_of_the_lowest_empty_state_percent": {"Te 5p": 38, "Bi 6p": 33, "Te 5s": 3, "Si 3p": 3, "the rest": 23}}, "structure": {"cell": {"a": 7.162, "b": 7.604, "c": 9.884, "beta": 109.46}, "sites": [["Rb", "2e", 0.2474, 0.25, 0.059], ["Bi", "2e", 0.2284, 0.25, 0.5437], ["Si", "2e", 0.7855, 0.25, 0.6756], ["Te", "2e", 0.5665, 0.25, 0.4199], ["Te", "2e", 0.5851, 0.25, 0.838], ["Te", "4f", 0.0208, 0.5063, 0.7194]], "relaxed_in": "r²SCAN+rVV10", "starting_structure": "a calculated one from the Alexandria database"}, "ground_state": {"method": "r²SCAN+rVV10", "program": "our DFT code", "energy_above_hull_meV_per_atom": 46, "magnetic_order": "none"}, "notes_on_the_results": {"notes": ["Part of Bi 6p lies far down, among the s bands, which pull its lower mark down to −8.4 eV, and can pull its centre too, which comes out at −3.33 eV, so neither is given as a value.", "Part of Si 3p lies far down, among the s bands, which pull its lower mark down to −11.1 eV, and can pull its centre too, which comes out at −5.11 eV, so neither is given as a value.", "The highest energy at which Rb 4p holds most of the states is −11.25 eV, with no empty range between that and the next filled states."]}, "run_times": {"this_property": ["Our DFT code, r²SCAN+rVV10 single point with density of states (14 atoms, 80 k-points, 384-point k-mesh for the density of states): 1.8 min on 16 vCPUs (Intel Xeon)."]}}